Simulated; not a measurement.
{"formula": "NaPb2LaCl8", "space_group": "P2/m", "property": "refractive index and optical absorption", "method": {"name": "r²SCAN+rVV10 by independent particles, moved to HSE06's gap, without excitons, local fields, phonons or spin–orbit coupling", "program": "dft", "known_error": "In our tests on 54 crystals with direct gaps over 1.2 eV, it missed the refractive index measured below the gap by 3% on average, while Abbe numbers were about a quarter too high, and absorption near the edge was often only half the measured."}, "notes": ["If p, d or f levels of Pb form a band edge, spin–orbit coupling mixes them, which can brighten a weak or forbidden transition, though not one that parity forbids, and can shrink the spread between polarisations. r²SCAN+rVV10 misplaces the f levels of La, so the transitions from or to them are unreliable.", "The onsets share the error of HSE06's gap. In our tests on ten halides of Tl or Pb, HSE06 without spin–orbit coupling missed the measured gap by 0.3 eV on average, either way.", "In our tests on five halides of Tl or Pb, HSE06's gap with the coupling was 0.4 to 1.0 eV narrower than the measured one.", "Coordinates of k are in the reciprocal axes of the conventional cell.", "The remaining notes are on the crystal's structure and ground state.", "Without spin–orbit coupling, the gap in r²SCAN+rVV10 of a halide of Tl or Pb is typically about 10% too narrow.", "With spin–orbit coupling a gap in r²SCAN+rVV10 is usually too narrow, so it needn't be nearer the real one than the gap without."], "caution": "Some of these results are doubtful; see the notes after them.", "values": {"refractive_index_at_long_wavelengths": 1.86, "electronic_permittivity": 3.48, "refractive_index_at_589_nm": 1.91, "refractive_index_at_589_nm_by_polarisation": {"at 29° from c": 1.89, "at 29° from a": 1.91, "along b": 1.94}, "birefringence_at_long_wavelengths": 0.046, "birefringence_at_589_nm": 0.049, "abbe_number": 25, "onset_of_direct_absorption_at_1_per_μm_eV": 4.78, "onset_above_band_gap_eV": 0.21, "onset_of_direct_absorption_at_10_per_μm_eV": 5.03, "direct_absorption_at_589_nm_per_μm": 0, "efficiency_of_an_ideal_solar_cell_0.5_μm_thick_by_direct_absorption_percent": 0.0}, "structure": {"cell": {"a": 6.457, "b": 8.612, "c": 6.579, "beta": 90.08}, "sites": [["Na", "1a", 0, 0, 0], ["Pb", "2l", 0.5, 0.237, 0.5], ["La", "1b", 0, 0.5, 0], ["Cl", "2m", 0.2508, 0, 0.656], ["Cl", "2n", 0.2398, 0.5, 0.6465], ["Cl", "4o", 0.2412, 0.253, 0.1414]], "relaxed_in": "r²SCAN+rVV10", "starting_structure": "a calculated one from the Alexandria database"}, "ground_state": {"method": "r²SCAN+rVV10", "program": "dft", "energy_above_hull_meV_per_atom": 93, "magnetic_order": "none"}, "notes_on_the_results": {"notes": ["Every transition is moved up by 0.59 eV, which makes the least direct gap 4.57 eV, as in HSE06. That is also its band gap.", "The transition across r²SCAN+rVV10's least direct gap, at the zone-boundary point k = (0.5, 0, 0), is forbidden or nearly so: its Kane energy 2|p|²/m is under 0.01 eV. The first transition at that point whose mean Kane energy is 1 eV or more lies 0.86 eV higher.", "Some polarisation reaches 1 per μm at 4.74 eV, and at 4.92 eV all of them do, a spread of 0.18 eV. The first polarisation lies at 25° from a and the last along b, 90° apart.", "Up to 12 eV, the mean ε₂, smoothed by 0.1 eV, has a peak of 6.4 at 6.9 eV.", "Spin–orbit coupling, which is left out, narrows the least direct gap by 0.65 eV, and may move the onsets by as much."]}, "run_times": {"this_property": ["HSE06 single point with band energies (12 atoms, 16 k-points, bands at 5 k-points): 7 s on 16 vCPUs (AMD EPYC).", "r²SCAN+rVV10 single point with independent-particle optics (12 atoms, 54 k-points, 129 bands, k·p interpolation between the k-points): 77 s on 4 vCPUs (Intel Xeon).", "r²SCAN+rVV10 single point with independent-particle optics (12 atoms, 54 k-points, 1 k-point for the optics, 43 empty bands): 32 s on 4 vCPUs (Intel Xeon).", "Together these used 9.1 vCPU-minutes."]}}